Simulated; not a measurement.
{"formula": "Ti6Cr7", "space_group": "R-3m", "property": "electric field gradients and quadrupole couplings", "method": {"name": "r²SCAN", "program": "dft", "known_error": "In our tests on 74 crystals, none a known magnet or with a U, 83 quadrupole couplings lay typically 10% from the measured ones, but small ones can be far off, and in four salts with nearly degenerate d orbitals Fe's Mössbauer splittings were mostly 1.6 to 3 times too large."}, "notes": ["The gradients are for atoms at rest. Vzz is the tensor's principal value of largest size. A coupling is the size of eQVzz/h, for the isotope's tabulated quadrupole moment Q (Stone, IAEA, INDC(NDS)-0833, 2021). A site's number counts its element's sites in the structure's order.", "The gradients are those of the magnetic state, whose order, uneven filling of the orbitals or slight distortion can give a site a gradient or an asymmetry that the structure's symmetry forbids. Where it makes a site's atoms differ, the largest is given. An NQR line leaves out the hyperfine field of that order, which would split it.", "The remaining notes are on the crystal's structure and ground state.", "r²SCAN puts the magnetic metals Cr, Fe and Co too low in energy beside many of their compounds, so one that has been made can seem unstable, most of all where that element is among its competing phases."], "caution": "Some of these results are doubtful; see the notes after them.", "structure": {"cell": {"a": 4.803, "c": 27.016}, "sites": [["Ti", "6c", 0, 0, 0.1677], ["Ti", "6c", 0, 0, 0.351], ["Ti", "6c", 0, 0, 0.4558], ["Cr", "3a", 0, 0, 0], ["Cr", "18h", 0.165, 0.835, 0.7409]], "relaxed_in": "r²SCAN", "starting_structure": "a calculated one from the Open Quantum Materials Database"}, "values": {"sites": {"Ti1": {"Vzz_1e21_V_per_m2": -2.79, "asymmetry": 0.0, "Vzz_axis": "along c", "isotope": "49Ti", "quadrupole_coupling_size_MHz": 16.6, "highest_NQR_line_MHz": 3.56}, "Ti2": {"Vzz_1e21_V_per_m2": -0.21, "asymmetry": 0.0, "Vzz_axis": "along c (towards a neighbouring Ti)", "isotope": "49Ti", "quadrupole_coupling_size_MHz": 1.25, "highest_NQR_line_MHz": 0.267}, "Ti3": {"Vzz_1e21_V_per_m2": 10.9, "asymmetry": 0.0, "Vzz_axis": "along c (towards a neighbouring Ti)", "isotope": "49Ti", "quadrupole_coupling_size_MHz": 65.2, "highest_NQR_line_MHz": 14.0}, "Cr1": {"Vzz_1e21_V_per_m2": -2.8, "asymmetry": 0.0, "isotope": "53Cr", "quadrupole_coupling_size_MHz": 10.2, "highest_NQR_line_MHz": 5.08}, "Cr2": {"Vzz_1e21_V_per_m2": -0.73, "asymmetry": 0.17, "isotope": "53Cr", "quadrupole_coupling_size_MHz": 2.65, "highest_NQR_line_MHz": 1.33}}}, "ground_state": {"method": "r²SCAN", "program": "dft", "energy_above_hull_meV_per_atom": 137, "magnetic_order": "ferromagnetic", "kind_of_order_is_decided_in_this_method": false}, "notes_on_the_results": {"notes": ["At Cr1 and Cr2, a coarser mesh of k-points may change the gradient by up to a quarter, or by 0.04 × 10²¹ V/m² where it is small.", "The remaining notes are on the crystal's structure and ground state.", "The magnetic order is undecided, since the lowest states are too close to rank with confidence. DFT often gives a metal weak moments that the real one lacks, so this one's may not be real."]}, "run_times": {"this_property": ["r²SCAN single point with electric field gradients, 2 runs (13 atoms, spin-polarised): 50 s (500 k-points) and 70 s (1,323 k-points) on 16 vCPUs (AMD EPYC)."]}}